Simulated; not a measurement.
{"material": "amorphous Al₇₃Ti₂₇ oxide", "family": "amorphous high-κ oxides", "design": {"base": "Al", "second": "Ti", "second_percent": 27, "third": null, "third_percent": 0, "fourth": null, "fourth_percent": 0, "nitrogen": 0}, "nominal_atomic_percent": {"Al": 27.7, "O": 62.05, "Ti": 10.25}, "method": "One cell of this glass, which learned potentials quenched from the melt and DFT then relaxed. One cell's values scatter about the glass's. Springs kept the hot anions from pairing. So fast a quench leaves more disorder than a real glass has, and the composition may really crystallise or unmix. VASP then calculated the cells in r²SCAN+rVV10 at one k-point, without spin. A cell counts as relaxed if no force is over 0.15 eV/Å. A learned potential proposes how the ions follow a strain or a field, and directions in which it slides are pinned. That can leave one cell's modulus a fifth too high. The moduli are Voigt's averages, an upper bound. Neighbours are counted within 1.32 times the cation's usual distance to its three nearest anions, and their means are over the cations. The mean bond length averages each kind of bond's median. The formation energy is from the elements' crystals and molecules, whose runs had their own cutoff and k-meshes, with no correction. The electrons' responses are plain r²SCAN's. The spectrum is of independent electrons on a finer mesh, with the empty bands raised by HSE06's shift. Tauc's line is fitted where α is 30,000 to 200,000 per cm, and no gap is given where it ends well below the cells' lowest transitions. The index is at 633 nm, from ε∞ in a finite field, with that spectrum's dispersion.", "check_against_measurements": {"summary": "Against measurements on dense films and bulk glasses of oxides and oxynitrides, this method's mean error, and its root-mean-square error in a change, were: density 1% low and 5% (45 cases); Young's modulus 18% low and 21% (29 cases); index 1% high and 3% (34 cases); dielectric constant κ 3% low and 37% (76 cases); Tauc gap 13% low and 23% (31 cases, and 1 with no value). Over amorphous materials of all sorts, they were 1% high and 2% for 50 bond lengths, and 1% high and 13% for 53 coordination numbers. No formation energy or thermal conductivity was compared.", "properties": {"density": {"bar": "met", "least_change_taken_as_resolved": "12%"}, "Young's modulus": {"bar": "missed, with an error in a change of 21% (23% among films), against a bar of 11% and 64% for predicting no change", "least_change_taken_as_resolved": "26%"}, "refractive index": {"bar": "missed, with an error in a change of 4.1% among films, against a bar of 3.5% and 19% for predicting no change", "least_change_taken_as_resolved": "7%"}, "dielectric constant κ": {"bar": "missed, with an error in a change of 37% (45% among films), against a bar of 15% and 90% for predicting no change", "least_change_taken_as_resolved": "57%"}, "Tauc gap": {"bar": "missed, with an error in a change of 23%, against a bar of 9% and 39% for predicting no change", "least_change_taken_as_resolved": "26%"}, "mean bond length": {"bar": "missed, with an error in a change of 2.7% among films, against a bar of 2% and 22% for predicting no change", "least_change_taken_as_resolved": "4%"}, "mean coordination number": {"bar": "missed, with an error in a change of 13% (15% among films), against a bar of 10% and 69% for predicting no change", "least_change_taken_as_resolved": "17%"}}}, "atoms_in_the_cell": {"Al": 28, "O": 64, "Ti": 11}, "density_g_per_cm3": 3.359, "youngs_modulus_gpa": 144.345, "mean_coordination": 4.846, "mean_bond_length_angstrom": 1.85, "formation_energy_ev_per_atom": -3.244, "bulk_modulus_gpa": 123.123, "shear_modulus_gpa": 55.321, "failures": [], "structure_from_the_learned_potential": {"cubic_cell_side_angstrom": 10.444, "positions_angstrom": {"Al": [[7.312, 3.67, 8.807], [7.084, 1.149, 0.12], [10.173, 9.298, 5.897], [6.972, 2.575, 3.002], [3.033, 8.217, 9.753], [1.3, 10.364, 8.387], [3.431, 5.781, 6.293], [3.446, 2.335, 2.412], [2.834, 1.128, 5.566], [3.947, 10.117, 2.825], [7.977, 0.673, 7.926], [2.68, 2.728, 7.787], [3.874, 0.711, 10.145], [4.816, 5.094, 3.61], [7.976, 3.728, 5.23], [6.098, 8.985, 9.563], [2.796, 3.455, 0.035], [6.175, 5.606, 6.681], [0.703, 6.549, 4.374], [0.396, 7.171, 1.093], [5.664, 2.482, 6.387], [0.377, 2.702, 2.118], [9.947, 7.506, 7.713], [5.809, 3.936, 1.004], [1.925, 4.002, 4.332], [2.441, 8.837, 5.159], [10.209, 4.33, 10.111], [2.789, 7.417, 2.349]], "O": [[7.718, 9.783, 9.016], [9.325, 7.666, 9.391], [4.688, 5.883, 7.692], [10.314, 1.322, 3.008], [5.367, 9.031, 7.938], [1.241, 10.425, 5.274], [2.435, 7.184, 8.502], [1.925, 2.666, 1.43], [1.967, 5.553, 5.109], [5.847, 3.948, 2.8], [9.206, 2.528, 5.528], [2.598, 4.473, 7.349], [8.278, 0.161, 0.959], [7.807, 8.382, 3.112], [3.412, 2.204, 9.319], [4.726, 7.767, 10.08], [0.538, 8.991, 7.528], [0.21, 5.931, 7.634], [0.859, 8.052, 5.143], [1.188, 6.669, 2.671], [9.979, 8.797, 1.424], [6.292, 5.798, 0.792], [7.151, 8.123, 0.409], [8.972, 7.916, 6.249], [6.64, 1.095, 6.88], [9.286, 10.049, 4.453], [1.243, 3.622, 9.376], [6.886, 6.371, 8.636], [9.073, 0.241, 6.641], [4.243, 3.167, 1.064], [3.581, 0.652, 1.425], [9.13, 6.226, 1.319], [9.446, 6.193, 4.098], [4.245, 6.469, 2.553], [7.803, 1.985, 9.12], [6.525, 6.394, 3.554], [3.649, 9.986, 5.856], [9.706, 3.589, 1.159], [2.131, 7.917, 0.777], [3.953, 2.283, 6.505], [5.251, 9.004, 2.386], [0.687, 5.84, 10.35], [0.493, 4.08, 3.301], [2.806, 9.93, 9.335], [8.631, 4.667, 9.406], [3.556, 7.547, 5.852], [2.838, 8.856, 3.398], [1.608, 2.44, 5.039], [7.732, 5.384, 5.727], [1.764, 1.277, 7.381], [6.311, 7.297, 6.03], [6.6, 2.523, 4.858], [6.417, 9.658, 5.17], [8.245, 3.802, 3.427], [5.598, 0.232, 10.132], [4.853, 5.078, 5.396], [3.665, 1.151, 3.82], [7.503, 0.856, 3.288], [5.831, 4.051, 9.639], [3.378, 5.125, 10.001], [6.886, 2.485, 1.202], [6.638, 3.787, 7.155], [3.393, 3.863, 3.464], [10.418, 0.114, 9.557]], "Ti": [[9.226, 9.442, 10.211], [9.375, 4.986, 2.66], [0.031, 1.393, 4.826], [5.08, 8.763, 6.271], [1.663, 5.579, 8.642], [4.968, 5.852, 9.487], [7.554, 0.537, 5.19], [7.861, 6.477, 10.126], [6.117, 7.477, 2.098], [8.753, 9.819, 2.65], [7.763, 7.122, 4.868]]}}, "structure_relaxed_by_dft": {"cubic_cell_side_angstrom": 10.446, "positions_angstrom": {"Al": [[7.317, 3.669, 8.815], [7.084, 1.138, 0.124], [10.154, 9.306, 5.891], [6.969, 2.563, 3.009], [3.034, 8.219, 9.756], [1.301, 10.363, 8.382], [3.438, 5.784, 6.292], [3.465, 2.352, 2.417], [2.839, 1.137, 5.581], [3.95, 10.133, 2.824], [7.93, 0.661, 7.938], [2.664, 2.74, 7.795], [3.864, 0.719, 10.146], [4.828, 5.098, 3.614], [8.002, 3.704, 5.236], [6.088, 8.992, 9.579], [2.811, 3.47, 0.038], [6.191, 5.608, 6.7], [0.701, 6.555, 4.382], [0.406, 7.171, 1.108], [5.652, 2.5, 6.387], [0.384, 2.716, 2.101], [9.945, 7.513, 7.706], [5.826, 3.938, 1.015], [1.928, 4.011, 4.328], [2.44, 8.845, 5.165], [10.219, 4.343, 10.107], [2.802, 7.429, 2.356]], "O": [[7.702, 9.797, 9.055], [9.312, 7.671, 9.38], [4.695, 5.89, 7.701], [10.343, 1.314, 2.965], [5.394, 9.022, 7.937], [1.24, 10.441, 5.263], [2.425, 7.202, 8.497], [1.939, 2.695, 1.432], [1.96, 5.555, 5.117], [5.861, 3.946, 2.812], [9.223, 2.488, 5.529], [2.603, 4.483, 7.351], [8.273, 0.147, 0.971], [7.81, 8.37, 3.126], [3.41, 2.214, 9.323], [4.727, 7.763, 10.07], [0.529, 8.998, 7.518], [0.203, 5.932, 7.622], [0.854, 8.067, 5.135], [1.202, 6.675, 2.683], [9.974, 8.78, 1.425], [6.298, 5.793, 0.795], [7.145, 8.113, 0.405], [8.971, 7.901, 6.236], [6.612, 1.105, 6.885], [9.299, 10.07, 4.449], [1.253, 3.639, 9.372], [6.907, 6.342, 8.612], [8.998, 0.179, 6.659], [4.255, 3.19, 1.067], [3.583, 0.671, 1.427], [9.121, 6.224, 1.318], [9.455, 6.178, 4.09], [4.256, 6.474, 2.559], [7.79, 1.982, 9.125], [6.534, 6.371, 3.542], [3.639, 9.992, 5.881], [9.712, 3.606, 1.153], [2.141, 7.919, 0.783], [3.942, 2.295, 6.516], [5.252, 9.019, 2.36], [0.687, 5.857, 10.345], [0.487, 4.076, 3.302], [2.804, 9.933, 9.337], [8.64, 4.665, 9.406], [3.558, 7.546, 5.845], [2.854, 8.866, 3.406], [1.62, 2.445, 5.031], [7.736, 5.364, 5.716], [1.752, 1.286, 7.385], [6.316, 7.287, 6.019], [6.615, 2.517, 4.871], [6.396, 9.653, 5.16], [8.27, 3.758, 3.433], [5.586, 0.235, 10.141], [4.864, 5.073, 5.402], [3.682, 1.164, 3.828], [7.507, 0.852, 3.3], [5.839, 4.056, 9.649], [3.376, 5.14, 10.009], [6.894, 2.478, 1.207], [6.635, 3.791, 7.17], [3.398, 3.879, 3.462], [10.432, 0.098, 9.571]], "Ti": [[9.233, 9.435, 10.222], [9.356, 4.977, 2.654], [0.056, 1.4, 4.772], [5.08, 8.756, 6.269], [1.655, 5.597, 8.634], [4.967, 5.845, 9.491], [7.541, 0.528, 5.211], [7.867, 6.476, 10.116], [6.116, 7.48, 2.102], [8.739, 9.824, 2.659], [7.763, 7.107, 4.856]]}}, "run_times": ["melt and quench on the learned potential PET-MAD-S 1.6 (with VASP's single points, to correct its pressure), 6 runs (100 to 103 atoms): 5,813 to 6,898 s each on 4 vCPUs (AMD EPYC).", "r²SCAN+rVV10 relaxation in VASP, 6 runs (100 to 103 atoms): 342 to 729 s each on 16 vCPUs (AMD EPYC, Intel Xeon).", "r²SCAN response to a field in VASP, 4 runs (100 to 103 atoms): 576 to 1,327 s each on 16 vCPUs (AMD EPYC, Intel Xeon).", "r²SCAN+rVV10 force constants in VASP, 4 runs (100 to 103 atoms): 437 to 618 s each on 16 vCPUs (AMD EPYC, Intel Xeon).", "r²SCAN+rVV10 elastic constants in VASP, 6 runs (100 to 103 atoms): 636 to 1,525 s each on 16 vCPUs (AMD EPYC, Intel Xeon).", "HSE06 levels in VASP, 4 runs (100 to 103 atoms): 108 to 189 s each on 16 vCPUs (AMD EPYC, Intel Xeon).", "r²SCAN optical spectrum in VASP, 4 runs (100 to 103 atoms): 337 to 804 s each on 16 vCPUs (AMD EPYC)."]}